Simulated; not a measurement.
{"formula": "Ca8Zn2Ga", "space_group": "Cm", "property": "relaxed structure and formation energy", "method": {"name": "r²SCAN", "program": "dft", "known_error": "On alloys and other crystals with few anions or none in our tests, it missed measured formation enthalpies by 0.05 eV per atom and volumes by 1.5% on average. Its competing phases and elements may have used any of our builds. Put on one zero, their energies agreed within 0.13 meV per atom in nine of ten, but about one magnetic run in fifty ended in another state."}, "notes": ["A learned potential took the relaxation's first steps, and DFT finished it. No distortion of lower symmetry was looked for, except any that an order of spins or orbitals brings, so the crystal may be unstable against one.", "The hull is built from a list of measured and predicted phases of these elements, in the same method. Most of those were relaxed by a learned potential and then loosely by DFT, which in a few left the potential's cell as it was.", "The states at the Fermi level are averaged over about 0.1 eV.", "A label such as Ca1 counts that element's sites, in the structure's order.", "The formation energy is relative to fcc Ca, hcp Zn and α-Ga.", "Our list of phases has no other structure of this formula, so none was compared."], "caution": "Some of these results are doubtful; see the notes after them.", "structure": {"cell": {"a": 9.206, "b": 13.856, "c": 6.141, "beta": 108.5}, "sites": [["Ca", "2a", 0, 0, 0], ["Ca", "2a", 0.2788, 0, 0.6202], ["Ca", "4b", 0.1315, 0.2824, 0.8018], ["Ca", "4b", 0.3416, 0.371, 0.3902], ["Ca", "4b", 0.4343, 0.1301, 0.1943], ["Zn", "4b", 0.1448, 0.1871, 0.3173], ["Ga", "2a", 0.635, 0, 0.962]], "relaxed_in": "r²SCAN", "before_relaxation": {"source": "a calculated one from the Alexandria database", "space_group": "Cm", "cell": {"a": 9.204, "b": 13.95, "c": 6.111, "beta": 109.02}, "sites": [["Ca", "2a", 0, 0, 0], ["Ca", "2a", 0.2766, 0, 0.6249], ["Ca", "4b", 0.135, 0.2824, 0.8094], ["Ca", "4b", 0.3442, 0.3719, 0.3979], ["Ca", "4b", 0.4351, 0.1283, 0.2035], ["Zn", "4b", 0.1438, 0.1882, 0.315], ["Ga", "2a", 0.6347, 0, 0.9541]]}}, "values": {"formation_energy_eV_per_atom": -0.124, "energy_above_hull_meV_per_atom": 86, "cohesive_energy_eV_per_atom": 2.16, "band_gap_eV": 0.0, "states_at_fermi_level_per_eV_per_atom": 0.68, "unenhanced_sommerfeld_coefficient_mJ_per_K2_per_mol_of_atoms": 1.61, "density_g_per_cm3": 2.33, "volume_Å3_per_atom": 33.76, "magnetic_order": "ferromagnetic", "kind_of_order_is_decided_in_this_method": false, "net_moment_μB_per_formula_unit": 0.43, "dimensions_of_bonding": 3, "is_polar": true, "nearest_neighbours_Å": {"Ca–Zn": 3.07, "Ca–Ga": 3.17}, "neighbours": {"Ca1 and Ca2": "2 Zn at 3.20 to 3.26 Å, 1 Ga at 3.28 to 3.29 Å and 6 Ca at 3.64 to 3.98 Å", "Ca3": "1 Ga at 3.17 Å, 2 Zn at 3.29 and 3.40 Å and 6 Ca at 3.65 to 3.84 Å", "Ca4 and Ca5": "2 Zn at 3.07 to 3.13 Å, 1 Ga at 3.22 to 3.25 Å and 8 Ca at 3.56 to 3.98 Å", "Zn": "8 Ca at 3.07 to 3.40 Å", "Ga": "8 Ca at 3.17 to 3.29 Å"}, "lowest_mixture_of_other_formulas": [{"formula": "Ca2Zn", "space_group": "I4/mmm", "share_of_atoms": 0.545, "formation_energy_eV_per_atom": -0.171, "structure_is_by_analogy": true}, {"formula": "Ca28Ga11", "space_group": "Imm2", "share_of_atoms": 0.322, "formation_energy_eV_per_atom": -0.362, "structure_is_from": "the Materials Project"}, {"formula": "Ca", "share_of_atoms": 0.132}], "energy_above_that_mixture_meV_per_atom": 86}, "notes_on_the_results": {"notes": ["The magnetic order is undecided, since a rougher run with opposed spins, which are slight within the atomic spheres, ended near or below parallel spins and wasn't followed up. DFT often gives a metal weak moments that the real one lacks, so this one's may not be real."]}, "run_times": {"relaxation_and_ground_state": ["The learned potential PET-MAD, first guess at the structure, which DFT may not use (11 atoms): 10 s on 4 vCPUs (AMD EPYC).", "r²SCAN single point, 2 runs (11 atoms): 24 s (96 k-points, light settings) and 2.3 min (24 k-points, spin-polarised) on 4 vCPUs (Intel Xeon).", "r²SCAN single point, 10 runs (11 atoms): from 24 s (288 k-points) to 3.5 min (288 k-points, spin-polarised) on 16 vCPUs, summing to 11 min.", "r²SCAN relaxation, 2 runs (11 atoms, 120 k-points, 4 steps): 16 s and 2.4 min (spin-polarised) on 16 vCPUs.", "r²SCAN single point with band energies (11 atoms, 288 k-points, bands at 188 k-points, spin-polarised): 4.0 min on 16 vCPUs (Intel Xeon).", "Together these used 5.0 vCPU-hours."]}}